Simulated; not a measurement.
{"film": "amorphous SiO₂ of ordinary density, built by bond switching", "guest": "Pb", "method": "Plane-wave PAW DFT in our DFT code, at Γ, in fixed periodic cells with one added atom of the guest. Many starts were proposed by a learned potential, and r²SCAN found every structure here, with a cutoff of 330 eV, coarse grids and a held total spin. Energies are single points at those structures, with a free spin and the program's search for lower electronic states, in r²SCAN, r²SCAN+rVV10 and PBEsol at 570 eV, and in HSE06 and DD-PBE0 at 510 eV. (The cutoffs are smooth, and the program's warnings quote their upper ends, 10% higher.) Another method may prefer another site, spin or path than r²SCAN's. DD-PBE0 is PBE0 with 1/ε∞ of exact exchange, here 0.47. A full shell with a wide gap was tested for a magnetic state only in r²SCAN. There is no spin–orbit coupling, and no thermal or zero-point term. A cell's highest filled and lowest empty Kohn–Sham levels are given where they lie at the guest, shifted for its images, which can put them outside the gap.", "cells": "The film is modelled by 5 periodic cells, with no surface, which were chosen from 12 for a low energy and a wide gap. Each was built from chosen groups, with no dangling bond, by Wooten, Winer and Weaire's bond switching on our own rough springs, at a chosen 2.2 g/cm³, so its chemistry is assumed, and a deposited film has more defects. The learned potential PET-MAD-S 1.6 then relaxed each, with or without a brief anneal, and kept whichever of 50 or more local disturbances lowered it, and r²SCAN+rVV10 relaxed it to zero stress. This record uses 2 of them.", "check_against_measurements": "We found no measured energy of solution or charge level to check these against. Ten ions' bonds in silica, two silicate glasses and As₂Se₃ were a mean of 3.7% from those in X-ray absorption, and mostly too long, which missed our mark of 3%. The measured ions have compensating charges nearby, which these lack, and six are in a glass of another composition.", "known_errors": "Cells scatter by a median 0.14 eV, and in 10 trials another seed's first search moved the stablest energy by a mean of 0.15 eV (each about 6% of a typical one), and at worst by 0.65 eV. In cells four times as large, 9 energies at charge +1 moved by a mean of 0.02 eV (about 1%), 16 at +2 by 0.10 eV (2%), and 10 at higher charges by 0.25 eV (5%), and at worst by 0.53 eV. About a tenth of charged sites have a potential that is centred away from the guest, and can be further off. VASP's r²SCAN, at the same structures, differed from 21 energies of solution by a mean of 0.04 eV (1.5%). A search twice as hard found a site over 0.1 eV lower for 16 of 81 charges, and ended that much higher for 3. Real films have rarer and deeper sites, and other defects, than a few small cells do, and their density may differ.", "film_alone": {"atoms_in_a_cell": {"Si": 36, "O": 72}, "density_g_per_cm3": 2.27, "r²SCAN_permittivity_at_Γ_as_a_median_of_three_cells": {"static": 3.81, "optical": 2.13}, "gap_at_Γ_eV": {"r²SCAN": 6.45, "r²SCAN+rVV10": 6.32, "PBEsol": 5.72, "HSE06": 7.55, "DD-PBE0": 10.63}}, "definitions": "An energy of solution is that of moving one atom from its own crystal (fcc Pb, relaxed in each semilocal method on a dense mesh), or from the vacuum, to the lowest site found in a cell. Any electrons go to or from the middle of that method's gap. A real contact sets another Fermi level, and each eV higher adds the charge × 1 eV, so a negative energy needn't mean that the metal dissolves. A charge is the whole cell's, and needn't be the guest's oxidation state. Its images are corrected by Kumagai and Oba's scheme. Charges from 0 to +3 were tried. A learned potential relaxed over 100 starts in a cell, in its voids and its bonds, and at each charge r²SCAN relaxed the lowest few and some others. In cell 1 r²SCAN also started from low sites found there for Tl. The guest replaces no atom, so a slow reaction with the film could end lower. A charge has values only if r²SCAN leaves no loose electron, hole or spin in the film in at least half of the cells, though the film's own bonds may take up or give a pair of electrons. A level under 0 or over the gap lies in a band. Two of the film's atoms count as bonded up to 0.33 Å over their covalent radii's sum, unless both are Si, Ge, B or P and they share two or more N, O or C neighbours. A bond is listed as broken or made only if their distance also changes by over 0.5 Å, and a metal's contacts with metals, Si or Ge aren't listed.", "stablest_charge_at_mid-gap": {"r²SCAN": "+1", "r²SCAN+rVV10": "+1", "PBEsol": "+1", "HSE06": "+1", "DD-PBE0": "+1"}, "its_mean_energy_of_solution_eV": {"from_its_crystal": {"r²SCAN": 1.58, "r²SCAN+rVV10": 1.41, "PBEsol": 1.95}, "from_the_free_atom": {"r²SCAN": -1.23, "r²SCAN+rVV10": -1.69, "PBEsol": -1.4, "HSE06": -1.24, "DD-PBE0": -1.5}}, "references'_moments_μB": {"the_free_atom": 2.0}, "mean_charge_levels_over_the_valence_edge_eV": {"r²SCAN": {"+2/+1": 2.51, "+1/0": 3.93}, "r²SCAN+rVV10": {"+2/+1": 2.5, "+1/0": 3.91}, "PBEsol": {"+2/+1": 2.43, "+1/0": 3.52}, "HSE06": {"+2/+1": 3.38, "+1/0": 4.81}, "DD-PBE0": {"+2/+1": 5.15, "+1/0": 6.69}}, "methods_agree_on": {"the_stablest_charge": true, "the_sign_from_its_crystal": true, "the_sign_from_the_free_atom": true}, "by_charge": {"0": {"mean_from_its_crystal_eV": {"r²SCAN": 2.28, "r²SCAN+rVV10": 2.16, "PBEsol": 2.61}, "mean_from_the_free_atom_eV": {"r²SCAN": -0.53, "r²SCAN+rVV10": -0.94, "PBEsol": -0.73, "HSE06": -0.21, "DD-PBE0": -0.12}, "r²SCAN_lowest_sites": {"cell 1": {"from_its_crystal_eV": 2.51, "film's_bonds_changed": "none", "neighbours_Å": "none (the nearest is O at 3.01)", "guest's_Bader_charge_e": 0.16, "cell's_moment_μB": 2.0, "guest's_Hirshfeld_moment_μB": 1.52, "highest_filled_level": {"over_the_film's_valence_edge_eV": 4.7, "share_on_the_guest": 0.69}, "lowest_empty_level": {"over_the_film's_valence_edge_eV": 5.65, "share_on_the_guest": 0.62}, "atoms_within_3.6_Å_of_the_guest_xyz": "O 1.89 -1.65 1.67; O -2.55 2.16 -0.48; O -0.28 -1.18 3.22; O -1.21 1.88 -2.63; O 0.94 -2.54 -2.19; O -2.26 -0.59 -2.68"}, "cell 2": {"from_its_crystal_eV": 2.06, "film's_bonds_changed": {"broken": {"Si–O": 1}}, "neighbours_Å": "O 2.16, O 2.61, Si 2.73", "guest's_Bader_charge_e": 1.04, "cell's_moment_μB": 0, "highest_filled_level": {"over_the_film's_valence_edge_eV": 2.95, "share_on_the_guest": 0.3}, "lowest_empty_level": {"over_the_film's_valence_edge_eV": 6.38, "share_on_the_guest": 0.41}, "atoms_within_3.6_Å_of_the_guest_xyz": "O -0.26 -0.65 -2.05; O 2.26 1.16 -0.60; Si 2.05 -1.80 -0.13; O -2.41 -1.44 0.45; O -0.48 -2.48 1.80; O -1.47 1.27 2.45; O -0.88 3.03 0.63; O 0.42 2.76 -1.63; Si -1.40 -1.41 -2.82; Si -2.06 -2.16 1.86; Si 2.00 2.63 -1.27"}}}, "+1": {"mean_from_its_crystal_eV": {"r²SCAN": 1.58, "r²SCAN+rVV10": 1.41, "PBEsol": 1.95}, "mean_from_the_free_atom_eV": {"r²SCAN": -1.23, "r²SCAN+rVV10": -1.69, "PBEsol": -1.4, "HSE06": -1.24, "DD-PBE0": -1.5}, "r²SCAN_lowest_sites": {"cell 1": {"from_its_crystal_eV": 1.6, "charge_correction_in_that_eV": 0.43, "film's_bonds_changed": "none", "neighbours_Å": "O 2.58", "guest's_Bader_charge_e": 0.88, "cell's_moment_μB": 1.0, "guest's_Hirshfeld_moment_μB": 0.81, "highest_filled_level": {"over_the_film's_valence_edge_eV": 2.48, "share_on_the_guest": 0.76}, "lowest_empty_level": {"over_the_film's_valence_edge_eV": 4.07, "share_on_the_guest": 0.63}, "atoms_within_3.6_Å_of_the_guest_xyz": "O 1.24 -1.75 -1.44; O -1.80 0.15 -2.06; O 2.19 -0.93 2.19; O -1.21 -2.36 -1.98; O -0.87 2.63 -2.05"}, "cell 2": {"from_its_crystal_eV": 1.56, "charge_correction_in_that_eV": 0.43, "film's_bonds_changed": "none", "neighbours_Å": "O 2.63, O 2.65", "guest's_Bader_charge_e": 0.88, "cell's_moment_μB": 1.0, "guest's_Hirshfeld_moment_μB": 0.75, "highest_filled_level": {"over_the_film's_valence_edge_eV": 2.82, "share_on_the_guest": 0.7}, "lowest_empty_level": {"over_the_film's_valence_edge_eV": 4.28, "share_on_the_guest": 0.62}, "atoms_within_3.6_Å_of_the_guest_xyz": "O -1.46 2.19 0.15; O 1.45 -2.03 -0.89; O 0.27 1.03 -2.55; O -1.91 0.85 2.30; O 2.27 -1.57 1.62; O 0.13 -1.37 -3.08; Si -2.63 1.84 1.24; O -2.91 0.02 -1.86; Si 2.69 -2.22 0.19; O 0.51 3.28 -1.21; Si -0.52 3.52 0.02"}}}, "+2": {"mean_from_its_crystal_eV": {"r²SCAN": 2.29, "r²SCAN+rVV10": 2.07, "PBEsol": 2.37}, "mean_from_the_free_atom_eV": {"r²SCAN": -0.52, "r²SCAN+rVV10": -1.03, "PBEsol": -0.97, "HSE06": -0.84, "DD-PBE0": -1.34}, "r²SCAN_lowest_sites": {"cell 1": {"from_its_crystal_eV": 2.3, "charge_correction_in_that_eV": 1.7, "film's_bonds_changed": "none", "neighbours_Å": "O 2.40, O 2.69, O 2.70", "guest's_Bader_charge_e": 1.6, "cell's_moment_μB": 0, "lowest_empty_level": {"over_the_film's_valence_edge_eV": 2.46, "share_on_the_guest": 0.62}, "atoms_within_3.6_Å_of_the_guest_xyz": "O 1.71 0.35 -1.64; O 1.78 -1.63 1.18; O 0.60 -2.48 -0.88; O 2.22 1.63 0.45; O -0.43 2.60 -1.15; O -1.69 2.22 0.97; O -1.84 -1.99 -1.40; Si 2.58 1.69 -1.14; Si 1.89 -2.86 0.08; Si -1.82 3.05 -0.41"}, "cell 2": {"from_its_crystal_eV": 2.29, "charge_correction_in_that_eV": 1.74, "film's_bonds_changed": "none", "neighbours_Å": "O 2.50, O 2.54, O 2.63, O 2.66, O 2.67", "guest's_Bader_charge_e": 1.57, "cell's_moment_μB": 0, "lowest_empty_level": {"over_the_film's_valence_edge_eV": 2.68, "share_on_the_guest": 0.61}, "atoms_within_3.6_Å_of_the_guest_xyz": "O 0.82 1.30 -1.97; O -2.22 0.31 -1.19; O -0.82 2.37 0.78; O 0.68 -1.07 -2.34; O 2.02 -1.73 -0.27; O -2.67 -1.24 0.80; Si -3.29 0.08 0.06; Si 0.48 0.28 -3.25; Si 2.02 -1.91 -1.91; O -1.35 1.06 2.93; Si -2.02 2.10 1.90; O -3.15 1.36 1.03"}}}}, "charges_with_no_value": {"+3": "In r²SCAN a hole lies in the film, or in a new bond between its anions, in most or all of the cells."}, "run_times": ["the guest's starting places, by geometry alone, 2 runs: 9 to 10 s each on 4 vCPUs (AMD EPYC 9755).", "relaxations with a learned potential, and not DFT, 16 runs (109 atoms): 6 to 28 s each on one shared H100.", "relaxations at each charge, in r²SCAN at the searches' cutoff, in our DFT code, 2 runs (109 atoms): 68 to 76 s each on one H100.", "relaxations at each charge, in r²SCAN at the searches' cutoff, in our DFT code, 3 runs (109 atoms): 122 to 162 s each on 4 vCPUs (AMD EPYC 9755).", "single points in r²SCAN, then r²SCAN+rVV10, then PBEsol, with the search for lower states, in our DFT code, 8 runs (108 to 109 atoms): 51 to 474 s each on 8 vCPUs (AMD EPYC, AMD EPYC 9755).", "single points in HSE06, then DD-PBE0, with the search for lower states, in our DFT code, 2 runs (108 atoms): 14 to 21 s each on one H200.", "relaxations of the film with the guest taken out, in r²SCAN at the searches' cutoff, in our DFT code, 2 runs (108 atoms): 145 to 160 s each on 4 vCPUs (AMD EPYC 9755).", "single points in HSE06, then DD-PBE0, with the search for lower states, in our DFT code, 6 runs (109 atoms): 14 to 47 s each on one H100.", "the free atom in r²SCAN, in our DFT code (1 atoms): 520 s on 8 vCPUs (AMD EPYC).", "the free atom in r²SCAN+rVV10, in our DFT code (1 atoms): 533 s on 8 vCPUs (AMD EPYC).", "the free atom in PBEsol, in our DFT code (1 atoms): 472 s on 8 vCPUs (AMD EPYC).", "the free atom in HSE06, in our DFT code (1 atoms): 110 s on 8 vCPUs (AMD EPYC).", "the free atom in DD-PBE0, in our DFT code (1 atoms): 104 s on 8 vCPUs (AMD EPYC).", "the guest's own crystal, relaxed in r²SCAN, in our DFT code (1 atoms): 16 s on 8 vCPUs (AMD EPYC).", "the guest's own crystal, relaxed in r²SCAN+rVV10, in our DFT code (1 atoms): 16 s on 8 vCPUs (AMD EPYC).", "the guest's own crystal, relaxed in PBEsol, in our DFT code (1 atoms): 12 s on 8 vCPUs (AMD EPYC)."]}